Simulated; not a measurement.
{"formula": "YBi(PO4)2", "space_group": "I-4m2", "property": "point defect", "of": {"defect": "interstitial H"}, "method": {"name": "HSE06 supercell at one k-point, with the atoms held where r²SCAN left them after a search in PBEsol, and corrected for its size", "program": "VASP 6.6.1, with our DFT code for the band gap and the permittivities, and pydefect 0.10.1 for the correction", "known_error": "Hydrogen's levels were 0.09 eV from measured ones on average in eight semiconductors, though in wide gaps it came out deep where a shallow state is also seen."}, "notes": ["Charges from +1 to −1 were calculated, in a supercell of 72 atoms whose images lie 9.9 Å apart. There, at one mean-value k-point, away from Γ, VASP relaxed twelve defect structures with PBEsol, and then, with r²SCAN, the best at each charge that the defect held. A relaxation stops, often at its first step in the second functional, once it is predicted to gain under 4 meV more in the first or 8 meV in the second, and that gain is counted. One that runs out of steps may have up to 50 meV left. The size correction (after Kumagai and Oba) uses a static permittivity of 13.4 to 16.6 by axis.", "Only its likeliest places were calculated, so a lower one may have been missed. Only the nearest neighbours are listed, so longer bonds may be left out.", "In such a compound of Bi, HSE06's gap may be too wide as well as too narrow, and the levels' depths err with it.", "The remaining notes are on the crystal's structure and ground state.", "With spin–orbit coupling a gap in r²SCAN is usually too narrow, so it needn't be nearer the real one than the gap without."], "structure": {"cell": {"a": 7.015, "c": 6.11}, "sites": [["Y", "2a", 0, 0, 0], ["Bi", "2c", 0, 0.5, 0.25], ["P", "2b", 0, 0, 0.5], ["P", "2d", 0, 0.5, 0.75], ["O", "8i", 0.1696, 0, 0.6606], ["O", "8i", 0.3247, 0, 0.0966]], "relaxed_in": "r²SCAN", "starting_structure": "a calculated one, made by putting other elements into a structure from the Materials Project or the Crystallography Open Database and relaxing it with the learned potential PET-OMat"}, "values": {"host_band_gap_eV": 6.24, "stable_charges": [1, -1], "transition_levels": [{"charges": "+1/-1", "above_valence_band_eV": 3.96, "below_conduction_band_eV": 2.28}]}, "ground_state": {"method": "r²SCAN", "program": "our DFT code", "energy_above_hull_meV_per_atom": 22, "magnetic_order": "none"}, "notes_on_the_results": {"notes": ["VASP then ran HSE06 on three of the defect's structures and on the perfect cell, with the atoms held. Those are the states that were stable in r²SCAN or might become so, and the hybrid hasn't tested any other charge. The valence-band top is the perfect cell's highest level, moved by r²SCAN's step from its k-point to the true top, and the gap of 6.2 eV is HSE06's by our DFT code. These values leave out spin–orbit coupling, which narrows the ground state's gap by 1.26 eV.", "As the Fermi level rises through the gap, the defect's charge goes from +1 to −1. (+1/−1) lies 3.96 eV above the valence-band top and 2.28 eV below the conduction-band bottom. It takes more than one electron at once (negative U), and there the charge 0 lies 1.27 eV higher.", "Counting from the valence-band top, the study from r²SCAN's energies, in the same gap, has (+1/−1) at 3.88 eV.", "At a charge of +1, it has 1 O at 1.03 Å. At a charge of −1, it has 1 Bi at 1.89 Å, 1 Y at 2.24 Å and 1 O at 2.26 Å.", "The remaining notes are on the crystal's structure and ground state.", "Without spin–orbit coupling, a wide gap in r²SCAN of an oxide of Bi is typically within about 10% of the measured edge of absorption."]}, "run_times": {"this_property": ["Our DFT code, r²SCAN single point (12 atoms, 4×4×4 k-mesh): 8 s on 4 vCPUs (AMD EPYC).", "Our DFT code, HSE06 single point with band energies (12 atoms, 32 k-points, bands at 2 k-points): 12 s on 16 vCPUs (AMD EPYC).", "Our DFT code, r²SCAN single point with band energies (12 atoms, 5×5×5 k-mesh, bands at 4 k-points): 9 s on 4 vCPUs (Intel Xeon).", "Our DFT code, r²SCAN DFPT Γ-point phonons, permittivity and Born charges with their ground state (12 atoms, 4×4×4 k-mesh, further k-points of its own for the field's response): 21 s on 16 vCPUs (AMD EPYC).", "pydefect, finite-size charge corrections, 14 runs: 2 to 3 s each on 4 vCPUs (AMD EPYC), summing to 32 s.", "Its runs, timed or not, include those on the perfect crystal, and the semilocal search for the defect's structures."]}}